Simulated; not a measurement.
{"material": "AgTa₀.₇₅Nb₀.₂₅O₃/KTa₀.₂₅Nb₀.₇₅O₃ on SrTiO₃(001)", "family": "junctions of perovskite oxides", "design": {"substrate": "SrTiO3", "face": "001", "first": "AgTa0.75Nb0.25O3", "second": "KTa0.25Nb0.75O3"}, "junction": "AgTa₀.₇₅Nb₀.₂₅O₃/KTa₀.₂₅Nb₀.₇₅O₃ on SrTiO₃(001)", "structure": "perovskite", "substrate": "SrTiO₃", "face": "(001)", "method": {"program": "dft", "version": "0.2.0 for most permittivities and relaxations of superlattices", "settings": "PAW at 520 eV. Each layer is relaxed in r²SCAN as a strained bulk crystal. Its band edges are those of a dielectric-dependent hybrid, which is PBE0 with its share of exact exchange set once to the inverse of the layer's electronic permittivity in r²SCAN. r²SCAN adds the shifts from a finer k-mesh and from spin–orbit coupling. The potentials at the atoms of an r²SCAN superlattice line up the two layers, whose middles are held while the interfaces relax, and the barriers are the mean of its two interfaces'."}, "check_against_measurements": {"summary": "The barrier for holes was compared with five measured junctions (Schafranek et al., 2011; Treske et al., 2015; Baniecki et al., 2017; Kim et al., 2019; Hoffmann et al., 2026), which are too few for a verdict. Two of the five are photoemission values that their authors think 0.3 and 0.4 eV too small, and two more junctions were left out since laboratories disagree. Its mean error was 0.58 eV in a value, more than the measured values' mean size of 0.34 eV, and 0.43 eV in a change between two junctions, which beats predicting no change (0.73 eV) only through one of the five. Two barriers calculated as 1.1 eV were measured as 0.16 and 0.30 eV, and one calculated as −0.54 eV as 0.15 eV. HSE06, which hadn't been chosen beforehand, did better on the same five, with 0.37 eV in a value and 0.16 eV in a change. The barrier for electrons did worse than predicting no change, with a mean error of 1.2 eV on six junctions, whose values were derived from valence offsets and gaps, or from tunnelling fits that their authors call underestimates (Kim et al., 2017 and 2019; Cho et al., 2021). Alloys and the gaps are unchecked.", "properties": {"barrier for holes": {"bar": "missed, with too few cases, an error in a change of 0.43 eV, against a bar of 0.35 and 0.73 for predicting no change, and an error in a value of 0.58 eV, against a bar of 0.17", "least_change_taken_as_resolved": "0.75 eV"}}, "failed": {"barrier for electrons": "an error in a change of 0.83 eV, against a bar of 0.13 and 0.27 for predicting no change"}}, "warnings": "An alloy is one small ordered cell, the interfaces are undoped, and the atoms don't vibrate. Whether a layer could be grown, or would relax its strain, separate or take another structure, is untested. Each bulk layer keeps a centre of inversion, so a ferroelectric is calculated unpolarised. The superlattice's free planes can polarise. In five junctions with a titanate, barring their moves in the plane changed the r²SCAN line-up by up to 0.05 eV. Relaxed in the DFT code's r²SCAN, eleven alloys' lattice constants lay from 0.1% below to 0.8% above the interpolated ones, so an alloy's strains can be out by that much. Two B cations in equal amounts are in rock-salt order, whose gap may be far from a random alloy's. The layers share an AO plane at one interface and a BO₂ plane at the other, and the barriers are the mean of the two. Those planes leave no charge even where the cations' valences differ, so any electron gas is left out.", "definitions": "The barrier for electrons is the second layer's conduction edge less the first's, and that for holes is the first's valence edge less the second's. Of the four methods, the last is the result, and the only one that the check against measurements speaks of. The substrate only sets the lattice in the plane. Strain is positive under tension, against a lattice that in an alloy is interpolated linearly between calculated ones.", "barriers_from_the_first_layer_into_the_second_eV": {"r²SCAN": {"electrons": -0.482, "holes": 0.533}, "HSE06": {"electrons": -0.54, "holes": 0.421}, "dielectric-dependent hybrid": {"electrons": -0.481, "holes": 0.587}, "that hybrid with spin–orbit coupling": {"electrons": -0.484, "holes": 0.689}}, "calculated_alignment": "staggered (type II)", "layers": [{"material": "AgTa₀.₇₅Nb₀.₂₅O₃", "is_an_ordered_model_of_an_alloy": true, "strains_along_the_cell_vectors_in_the_plane_percent": [-0.54, -0.54], "principal_strains_in_the_plane_percent": [-0.54, -0.54], "strain_along_the_growth_percent": 0.44, "mean_bonds_A": {"Ta–O": 1.987, "Nb–O": 1.989}, "mean_B_O_B_angles_degrees": {"in the plane": 159.5, "across the plane": 163.5}, "electronic_permittivity_r2scan": 6.21, "share_of_exact_exchange": 0.161, "orbitals_of_the_edges_r2scan": {"valence": {"O 2p": 0.432, "Ag 4d": 0.562}, "conduction": {"O 2p": 0.006, "Ta 5d": 0.426, "Nb 4d": 0.551, "Ag 4d": 0.012}}, "gap_eV": {"r²SCAN": 2.015, "HSE06": 3.076, "dielectric-dependent hybrid": 3.036, "that hybrid with spin–orbit coupling": 2.912}, "structure_before_relaxing_A": {"symbols": ["O", "O", "O", "O", "O", "O", "O", "O", "O", "O", "O", "O", "Ta", "Ta", "Ta", "Nb", "Ag", "Ag", "Ag", "Ag"], "cell": [[5.524, 0.0, 0.0], [0.0, 5.524, 0.0], [0.0, 0.0, 7.880568]], "positions": [[1.2429, 1.5191, -0.197003], [4.0049, 1.2429, 0.197003], [1.5191, 4.2811, -0.197003], [4.2811, 4.0049, 0.197003], [0.276216, 0.0, 1.970142], [2.485784, 2.762, 1.970142], [1.5191, 1.2429, 4.137287], [4.2811, 1.5191, 3.743281], [1.2429, 4.0049, 4.137287], [4.0049, 4.2811, 3.743281], [-0.276216, 0.0, 5.910426], [3.038216, 2.762, 5.910426], [0.0, 0.0, 0.0], [2.762, 2.762, 0.0], [0.0, 0.0, 3.940284], [2.762, 2.762, 3.940284], [2.762, 0.0, 1.970142], [0.0, 2.762, 1.970142], [2.762, 0.0, 5.910426], [0.0, 2.762, 5.910426]]}, "structure_after_relaxing_A": {"symbols": ["O", "O", "O", "O", "O", "O", "O", "O", "O", "O", "O", "O", "Ta", "Ta", "Ta", "Nb", "Ag", "Ag", "Ag", "Ag"], "cell": [[5.524, 0.0, 0.0], [0.0, 5.524, 0.0], [0.000281, 0.143453, 7.889422]], "positions": [[1.179869, 1.724299, 7.685528], [3.941882, 1.180784, 0.203485], [1.582398, 4.48667, 7.685936], [4.344412, 3.943154, 0.203893], [0.284813, 0.03453, 1.972635], [2.476276, 2.796735, 1.970806], [1.588191, 1.2455, 4.14762], [4.352169, 1.65853, 3.740886], [1.172112, 4.008923, 4.148535], [3.93609, 4.421953, 3.741801], [5.239468, 0.108923, 5.916787], [3.048005, 2.870718, 5.918616], [0.0, -0.0, -0.0], [2.762, 2.762, -0.0], [0.00014, 0.071727, 3.944711], [2.76214, 2.833727, 3.944711], [2.749842, 0.037126, 1.975354], [0.015076, 2.798596, 1.97477], [2.774439, 0.106327, 5.914068], [-0.014795, 2.868857, 5.914652]]}}, {"material": "KTa₀.₂₅Nb₀.₇₅O₃", "is_an_ordered_model_of_an_alloy": true, "strains_along_the_cell_vectors_in_the_plane_percent": [-2.21, -2.21], "principal_strains_in_the_plane_percent": [-2.21, -2.21], "strain_along_the_growth_percent": 0.89, "mean_bonds_A": {"Ta–O": 1.973, "Nb–O": 1.974}, "mean_B_O_B_angles_degrees": {"in the plane": 180.0, "across the plane": 180.0}, "electronic_permittivity_r2scan": 5.43, "share_of_exact_exchange": 0.184, "orbitals_of_the_edges_r2scan": {"valence": {"O 2p": 0.999}, "conduction": {"Ta 5d": 0.012, "Nb 4d": 0.988}}, "gap_eV": {"r²SCAN": 2.067, "HSE06": 2.957, "dielectric-dependent hybrid": 3.143, "that hybrid with spin–orbit coupling": 3.118}, "structure_before_relaxing_A": {"symbols": ["O", "O", "O", "O", "O", "O", "O", "O", "O", "O", "O", "O", "Ta", "Nb", "Nb", "Nb", "K", "K", "K", "K"], "cell": [[5.524, 0.0, 0.0], [0.0, 5.524, 0.0], [0.0, 0.0, 8.096982]], "positions": [[1.2429, 1.5191, -0.202422], [4.0049, 1.2429, 0.202422], [1.5191, 4.2811, -0.202422], [4.2811, 4.0049, 0.202422], [0.276204, 0.0, 2.024245], [2.485796, 2.762, 2.024245], [1.2429, 1.5191, 4.250913], [4.0049, 1.2429, 3.846069], [1.5191, 4.2811, 4.250913], [4.2811, 4.0049, 3.846069], [-0.276204, 0.0, 6.072736], [3.038204, 2.762, 6.072736], [0.0, 0.0, 0.0], [2.762, 2.762, 0.0], [0.0, 0.0, 4.048491], [2.762, 2.762, 4.048491], [2.762, 0.0, 2.024245], [0.0, 2.762, 2.024245], [2.762, 0.0, 6.072736], [0.0, 2.762, 6.072736]]}, "structure_after_relaxing_A": {"symbols": ["O", "O", "O", "O", "O", "O", "O", "O", "O", "O", "O", "O", "Ta", "Nb", "Nb", "Nb", "K", "K", "K", "K"], "cell": [[5.524, 0.0, 0.0], [0.0, 5.524, 0.0], [-1.6e-05, -1.5e-05, 8.059906]], "positions": [[1.381105, 1.381789, 8.059885], [4.142201, 1.381126, 2.7e-05], [1.381783, 4.142859, 8.059879], [4.142879, 4.142196, 2.1e-05], [4e-05, 1e-06, 2.010601], [2.761947, 2.761992, 2.017287], [1.379913, 1.380607, 4.029972], [4.143381, 1.379917, 4.02993], [1.380603, 4.144068, 4.029976], [4.144071, 4.143378, 4.029933], [5.523944, -1.6e-05, 6.049305], [2.762037, 2.761993, 6.042619], [-0.0, 0.0, -0.0], [2.762, 2.762, -0.0], [-8e-06, -8e-06, 4.029953], [2.761992, 2.761992, 4.029953], [2.762004, -1.4e-05, 2.017676], [-1.6e-05, 2.761997, 2.017677], [2.76198, -1e-06, 6.04223], [0.0, 2.761988, 6.042229]]}}], "superlattice": {"thicknesses_A": {"AgTa₀.₇₅Nb₀.₂₅O₃": 21.7, "KTa₀.₂₅Nb₀.₇₅O₃": 26.2}, "atoms_held": [1, 3, 6, 8, 11, 14, 17, 20, 23, 26, 29, 31, 34, 36, 39, 42, 45, 48, 51, 53, 56, 59, 63, 66, 70, 73, 76, 79, 82, 85, 89, 92, 95, 98, 102, 105, 108, 111, 115, 118], "structure_before_relaxing_A": {"symbols": ["O", "O", "O", "O", "O", "O", "O", "O", "O", "O", "O", "O", "O", "O", "O", "O", "O", "O", "O", "O", "O", "O", "O", "O", "O", "O", "O", "O", "O", "O", "O", "O", "O", "Ta", "Ta", "Ta", "Ta", "Ta", "Ta", "Ta", "Ta", "Nb", "Nb", "Nb", "Ag", "Ag", "Ag", "Ag", "Ag", "Ag", "Ag", "Ag", "Ag", "Ag", "Ag", "O", "O", "O", "O", "O", "O", "O", "O", "O", "O", "O", "O", "O", "O", "O", "O", "O", "O", "O", "O", "O", "O", "O", "O", "O", "O", "O", "O", "O", "O", "O", "O", "O", "O", "O", "O", "O", "O", "O", "Ta", "Ta", "Ta", "Nb", "Nb", "Nb", "Nb", "Nb", "Nb", "Nb", "Nb", "Nb", "Nb", "K", "K", "K", "K", "K", "K", "K", "K", "K", "K", "K", "K", "K"], "cell": [[5.524, 0.0, 0.0], [0.0, 5.524, 0.0], [0.000721, 0.394447, 47.890605]], "positions": [[1.180309, 1.975293, 47.686711], [1.179869, 1.724299, 7.685528], [1.18015, 1.867752, 15.57495], [3.942163, 1.324237, 8.092907], [3.942444, 1.46769, 15.982329], [1.582838, 4.737664, 47.687119], [1.582398, 4.48667, 7.685936], [1.582679, 4.630123, 15.575358], [4.344693, 4.086607, 8.093315], [4.344974, 4.23006, 15.982737], [0.284813, 0.03453, 1.972635], [0.285094, 0.177983, 9.862057], [0.285375, 0.321436, 17.751479], [2.476276, 2.796735, 1.970806], [2.476557, 2.940188, 9.860228], [2.476838, 3.083641, 17.74965], [1.588191, 1.2455, 4.14762], [1.588472, 1.388953, 12.037042], [1.588753, 1.532406, 19.926464], [4.352169, 1.65853, 3.740886], [4.35245, 1.801983, 11.630308], [4.352731, 1.945436, 19.51973], [1.172112, 4.008923, 4.148535], [1.172393, 4.152376, 12.037957], [1.172674, 4.295829, 19.927379], [3.93609, 4.421953, 3.741801], [3.936371, 4.565406, 11.631223], [3.936652, 4.708859, 19.520645], [5.239468, 0.108923, 5.916787], [5.239749, 0.252376, 13.806209], [3.048005, 2.870718, 5.918616], [3.048286, 3.014171, 13.808038], [3.048567, 3.157624, 21.69746], [0.0, -0.0, 0.0], [0.000281, 0.143453, 7.889422], [0.000562, 0.286906, 15.778844], [2.762281, 2.905453, 7.889422], [2.762562, 3.048906, 15.778844], [0.00014, 0.071727, 3.944711], [0.000421, 0.21518, 11.834133], [0.000702, 0.358633, 19.723555], [2.76214, 2.833727, 3.944711], [2.762421, 2.97718, 11.834133], [2.762702, 3.120633, 19.723555], [2.749842, 0.037126, 1.975354], [2.750123, 0.180579, 9.864776], [2.750404, 0.324032, 17.754198], [0.015076, 2.798596, 1.97477], [0.015357, 2.942049, 9.864192], [0.015638, 3.085502, 17.753614], [2.774439, 0.106327, 5.914068], [2.77472, 0.24978, 13.80349], [5.509205, 2.868857, 5.914652], [5.509486, 3.01231, 13.804074], [5.509767, 3.155763, 21.693496], [1.38189, 1.776296, 23.710866], [1.381874, 1.776281, 31.770772], [1.381858, 1.776266, 39.830678], [4.14297, 1.775618, 23.710914], [4.142954, 1.775603, 31.77082], [4.142938, 1.775588, 39.830726], [4.142201, 1.381126, 2.7e-05], [1.382568, 4.537366, 23.71086], [1.382552, 4.537351, 31.770766], [1.382536, 4.537336, 39.830672], [4.143648, 4.536688, 23.710908], [4.143632, 4.536673, 31.770814], [4.143616, 4.536658, 39.83072], [4.142879, 4.142196, 2.1e-05], [0.000809, 0.394493, 25.721488], [0.000793, 0.394478, 33.781394], [0.000777, 0.394463, 41.8413], [2.762716, 3.156484, 25.728174], [2.7627, 3.156469, 33.78808], [2.762684, 3.156454, 41.847986], [1.380682, 1.775099, 27.740859], [1.380666, 1.775084, 35.800765], [1.38065, 1.775069, 43.860671], [4.14415, 1.774409, 27.740817], [4.144134, 1.774394, 35.800723], [4.144118, 1.774379, 43.860629], [1.381372, 4.53856, 27.740863], [1.381356, 4.538545, 35.800769], [1.38134, 4.53853, 43.860675], [4.14484, 4.53787, 27.74082], [4.144824, 4.537855, 35.800726], [4.144808, 4.53784, 43.860632], [0.000729, 0.394491, 21.700286], [0.000713, 0.394476, 29.760192], [0.000697, 0.394461, 37.820098], [5.524681, 0.394446, 45.880004], [2.762806, 3.156485, 29.753506], [2.76279, 3.15647, 37.813412], [2.762774, 3.156455, 45.873318], [0.000769, 0.394492, 23.710887], [0.000753, 0.394477, 31.770793], [0.000737, 0.394462, 39.830699], [2.762769, 3.156492, 23.710887], [2.762753, 3.156477, 31.770793], [2.762737, 3.156462, 39.830699], [2.762, 2.762, 0.0], [0.000761, 0.394484, 27.74084], [0.000745, 0.394469, 35.800746], [0.000729, 0.394454, 43.860652], [2.762761, 3.156484, 27.74084], [2.762745, 3.156469, 35.800746], [2.762729, 3.156454, 43.860652], [2.762773, 0.394478, 25.728563], [2.762757, 0.394463, 33.788469], [2.762741, 0.394448, 41.848375], [0.000753, 3.156489, 25.728564], [0.000737, 3.156474, 33.78847], [0.000721, 3.156459, 41.848376], [2.762765, 0.394506, 21.693211], [2.762749, 0.394491, 29.753117], [2.762733, 0.394476, 37.813023], [2.762717, 0.394461, 45.872929], [0.000769, 3.15648, 29.753116], [0.000753, 3.156465, 37.813022], [0.000737, 3.15645, 45.872928]]}, "structure_after_relaxing_A": {"symbols": ["O", "O", "O", "O", "O", "O", "O", "O", "O", "O", "O", "O", "O", "O", "O", "O", "O", "O", "O", "O", "O", "O", "O", "O", "O", "O", "O", "O", "O", "O", "O", "O", "O", "Ta", "Ta", "Ta", "Ta", "Ta", "Ta", "Ta", "Ta", "Nb", "Nb", "Nb", "Ag", "Ag", "Ag", "Ag", "Ag", "Ag", "Ag", "Ag", "Ag", "Ag", "Ag", "O", "O", "O", "O", "O", "O", "O", "O", "O", "O", "O", "O", "O", "O", "O", "O", "O", "O", "O", "O", "O", "O", "O", "O", "O", "O", "O", "O", "O", "O", "O", "O", "O", "O", "O", "O", "O", "O", "O", "Ta", "Ta", "Ta", "Nb", "Nb", "Nb", "Nb", "Nb", "Nb", "Nb", "Nb", "Nb", "Nb", "K", "K", "K", "K", "K", "K", "K", "K", "K", "K", "K", "K", "K"], "cell": [[5.524, 0.0, 0.0], [0.0, 5.524, 0.0], [0.000721, 0.394447, 47.890605]], "positions": [[1.516416, 1.673983, 47.793534], [1.179869, 1.724299, 7.685528], [1.167284, 1.882434, 15.606109], [3.942163, 1.324237, 8.092907], [3.927878, 1.453497, 15.984932], [1.261001, 4.443179, 47.789227], [1.582398, 4.48667, 7.685936], [1.596833, 4.64506, 15.572469], [4.344693, 4.086607, 8.093315], [4.368773, 4.210353, 15.953166], [0.193765, -0.002479, 1.978249], [0.285094, 0.177983, 9.862057], [0.23763, 0.299188, 17.751275], [2.570353, 2.765269, 1.980269], [2.476557, 2.940188, 9.860228], [2.52633, 3.158756, 17.743545], [1.629808, 1.21089, 4.115355], [1.588472, 1.388953, 12.037042], [1.575336, 1.554654, 19.773927], [4.396499, 1.703941, 3.770403], [4.35245, 1.801983, 11.630308], [4.353514, 1.952845, 19.604182], [1.13584, 3.97735, 4.114554], [1.172393, 4.152376, 12.037957], [1.17169, 4.300024, 19.944654], [3.897942, 4.466314, 3.772778], [3.936371, 4.565406, 11.631223], [3.921935, 4.73479, 19.603375], [5.253752, 0.092408, 5.917984], [5.239749, 0.252376, 13.806209], [3.035801, 2.859212, 5.921208], [3.048286, 3.014171, 13.808038], [2.910496, 3.098138, 21.716232], [-0.004321, 0.005523, -0.001791], [0.000281, 0.143453, 7.889422], [0.008182, 0.258426, 15.773305], [2.762281, 2.905453, 7.889422], [2.769228, 3.025421, 15.780942], [0.019511, 0.186398, 3.948995], [0.000421, 0.21518, 11.834133], [-0.005574, 0.274597, 19.72185], [2.74954, 2.954568, 3.947596], [2.762421, 2.97718, 11.834133], [2.764239, 3.038388, 19.725254], [2.777344, 0.116293, 1.945557], [2.750123, 0.180579, 9.864776], [2.746925, 0.29115, 17.749781], [-0.015331, 2.874001, 1.943002], [0.015357, 2.942049, 9.864192], [0.019881, 3.05278, 17.766961], [2.783815, 0.135107, 5.925685], [2.77472, 0.24978, 13.80349], [5.50148, 2.890055, 5.923207], [5.509486, 3.01231, 13.804074], [5.529041, 3.079332, 21.749862], [1.388993, 1.745245, 23.704826], [1.381874, 1.776281, 31.770772], [1.382587, 1.778476, 39.825805], [4.145095, 1.760424, 23.799156], [4.142954, 1.775603, 31.77082], [4.143725, 1.779459, 39.833057], [4.303641, 1.570539, 0.073904], [1.343626, 4.48324, 23.650119], [1.382552, 4.537351, 31.770766], [1.381778, 4.539599, 39.825578], [4.104072, 4.551876, 23.761905], [4.143632, 4.536673, 31.770814], [4.142702, 4.54044, 39.832808], [3.995074, 4.326514, 0.072168], [0.035063, 0.366472, 25.727534], [0.000793, 0.394478, 33.781394], [0.011524, 0.400237, 41.838784], [2.736491, 3.155497, 25.734823], [2.7627, 3.156469, 33.78808], [2.75122, 3.163265, 41.845017], [1.382394, 1.766322, 27.75203], [1.380666, 1.775084, 35.800765], [1.372735, 1.79204, 43.873225], [4.14689, 1.76409, 27.729243], [4.144134, 1.774394, 35.800723], [4.138494, 1.778709, 43.833136], [1.386611, 4.530049, 27.761568], [1.381356, 4.538545, 35.800769], [1.388928, 4.556395, 43.874509], [4.148903, 4.526037, 27.73951], [4.144824, 4.537855, 35.800726], [4.15053, 4.541477, 43.835524], [-0.085941, 0.453657, 21.718466], [-0.002742, 0.39113, 29.762383], [0.000697, 0.394461, 37.820098], [5.472091, 0.415312, 45.877395], [2.769279, 3.148703, 29.756154], [2.76279, 3.15647, 37.813412], [2.815178, 3.172127, 45.868373], [0.00683, 0.357143, 23.714353], [0.000753, 0.394477, 31.770793], [0.000897, 0.39678, 39.829063], [2.785979, 3.11363, 23.723638], [2.762753, 3.156477, 31.770793], [2.761388, 3.158829, 39.828549], [2.739574, 2.763026, -0.004119], [0.003885, 0.380593, 27.742446], [0.000745, 0.394469, 35.800746], [-0.004945, 0.397027, 43.856377], [2.76238, 3.144265, 27.747218], [2.762745, 3.156469, 35.800746], [2.763132, 3.158494, 43.855766], [2.765839, 0.375466, 25.742936], [2.762757, 0.394463, 33.788469], [2.761816, 0.398762, 41.843692], [0.005257, 3.136214, 25.734741], [0.000737, 3.156474, 33.78847], [-9.3e-05, 3.16077, 41.843583], [2.749966, 0.321136, 21.754357], [2.764219, 0.388816, 29.755987], [2.762733, 0.394476, 37.813023], [2.756119, 0.392524, 45.846271], [0.001515, 3.150479, 29.755447], [0.000753, 3.156465, 37.813022], [0.000889, 3.158784, 45.847148]]}}, "run_times": ["r²SCAN relaxation of a strained layer in the DFT code, 4 runs (20 atoms): 26 to 46 s each on 16 vCPUs (AMD EPYC, Intel Xeon).", "r²SCAN bands and permittivity of a strained layer in the DFT code, 2 runs (20 atoms): 78 to 100 s each on 16 vCPUs (AMD EPYC, Intel Xeon).", "r²SCAN, HSE06, dielectric-dependent hybrid and spin–orbit levels of a strained layer in the DFT code, 2 runs (20 atoms): 208 to 332 s each on 16 vCPUs (Intel Xeon).", "r²SCAN relaxation of the superlattice (120 atoms): 401 s on 16 vCPUs (AMD EPYC)."]}